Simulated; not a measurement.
{"formula": "La2PdSn2", "space_group": "C2/m", "property": "relaxed structure and formation energy", "method": {"name": "r²SCAN", "program": "dft", "known_error": "On alloys and other crystals with few anions or none in our tests, it missed measured formation enthalpies by 0.05 eV per atom and volumes by 1.5% on average. Its competing phases and elements may have used any of our builds. Put on one zero, their energies agreed within 0.13 meV per atom in nine of ten, but about one magnetic run in fifty ended in another state."}, "notes": ["The values with spin–orbit coupling rest on a further run, with no atom moved. All the others leave it out.", "The hull is built from a list of measured and predicted phases of these elements, in the same method. Most of those were relaxed by a learned potential and then loosely by DFT, which in a few left the potential's cell as it was.", "In our tests the cohesive energies of 22 transition metals missed by 0.4 eV per atom on average, and a compound carries its elements' errors in proportion.", "The states at the Fermi level are averaged over about 0.1 eV.", "A label such as La1 counts that element's sites, in the structure's order.", "The formation energy is relative to double hcp La, fcc Pd (ferromagnetic in r²SCAN, unlike the real metal; the moments lower that metal by about 10 meV per Pd atom) and grey Sn.", "Our list of phases has no other structure of this formula, so none was compared.", "r²SCAN puts grey tin, the reference for Sn, about 0.1 eV per atom too far below white tin, the metal (against the real difference in Mehl et al., arXiv:2010.07168). So a metal's formation energy can be about 0.1 eV too high for each Sn atom, as our fit to measured intermetallics also finds, with a wide scatter. That changes its energy above the hull only where elemental Sn is a competing phase."], "values": {"formation_energy_eV_per_atom": -0.939, "energy_above_hull_meV_per_atom": 20, "cohesive_energy_eV_per_atom": 4.64, "band_gap_eV": 0.0, "states_at_fermi_level_per_eV_per_atom": 0.53, "unenhanced_sommerfeld_coefficient_mJ_per_K2_per_mol_of_atoms": 1.25, "density_g_per_cm3": 7.22, "volume_Å3_per_atom": 28.59, "magnetic_order": "none", "formation_energy_with_spin_orbit_eV_per_atom": -0.941, "band_gap_with_spin_orbit_eV": 0.0, "states_at_fermi_level_with_spin_orbit_per_eV_per_atom": 0.54, "dimensions_of_bonding": 3, "is_polar": false, "nearest_neighbours_Å": {"Pd–Sn": 2.71, "La–Sn": 3.2, "La–Pd": 3.22}, "neighbours": {"La1": "4 Pd (2 at 3.31, 1 at 3.54 and 1 at 3.59 Å), 7 Sn at 3.36 to 3.48 Å and 1 La at 3.98 Å", "La2": "6 Sn at 3.20 to 3.41 Å, 2 Pd at 3.22 Å and 2 La at 3.97 and 3.98 Å", "Pd": "3 Sn (2 at 2.71 and 1 at 2.76 Å) and 6 La at 3.22 to 3.59 Å", "Sn1": "2 Pd at 2.71 Å, 1 Sn at 2.83 Å and 6 La at 3.20 to 3.48 Å", "Sn2": "1 Pd at 2.76 Å, 1 Sn at 3.05 Å and 7 La at 3.34 to 3.46 Å"}, "lowest_mixture_of_other_formulas": [{"formula": "LaPdSn", "space_group": "P-62m", "share_of_atoms": 0.6, "formation_energy_eV_per_atom": -0.985, "structure_is_from": "the Materials Project"}, {"formula": "LaSn", "space_group": "Cmcm", "share_of_atoms": 0.4, "formation_energy_eV_per_atom": -0.919, "structure_is_from": "the Materials Project"}], "energy_above_that_mixture_meV_per_atom": 20}, "structure": {"cell": {"a": 11.697, "b": 4.606, "c": 12.103, "beta": 118.73}, "sites": [["La", "4i", 0.0552, 0, 0.354], ["La", "4i", 0.1922, 0, 0.1099], ["Pd", "4i", 0.2659, 0, 0.6887], ["Sn", "4i", 0.3661, 0, 0.4104], ["Sn", "4i", 0.4809, 0, 0.1161]], "relaxed_in": "r²SCAN", "before_relaxation": {"source": "a calculated one from the Open Quantum Materials Database", "space_group": "C2/m", "cell": {"a": 11.637, "b": 4.636, "c": 11.915, "beta": 118.04}, "sites": [["La", "4i", 0.0537, 0, 0.3534], ["La", "4i", 0.1891, 0, 0.1064], ["Pd", "4i", 0.266, 0, 0.6854], ["Sn", "4i", 0.3664, 0, 0.4089], ["Sn", "4i", 0.4791, 0, 0.1183]]}}, "notes_on_the_results": {"notes": ["DFT reaches this structure both by itself and after a learned potential has taken the relaxation's first steps. No distortion of lower symmetry was looked for, except any that an order of spins or orbitals brings, so the crystal may be unstable against one.", "No lower state came from starting with parallel or opposed spins."]}, "run_times": {"relaxation_and_ground_state": ["The learned potential PET-MAD, first guess at the structure, which DFT may not use (10 atoms): 10 s on 4 vCPUs (Intel Xeon).", "r²SCAN single point, 5 runs (10 atoms): from 17 s (144 k-points, light settings) to 34 s (40 k-points, spin-polarised) on 4 vCPUs (Intel Xeon), summing to 2.1 min.", "r²SCAN single point, 9 runs: from 8 s (10 atoms, 128 k-points, spin-polarised, light settings) to 86 s (20 atoms, 72 k-points, spin-polarised, light settings) on 16 vCPUs, summing to 4.7 min.", "r²SCAN relaxation, 2 runs (10 atoms): 16 s (64 k-points, 5 steps) and 52 s (128 k-points, 7 steps) on 16 vCPUs (Intel Xeon).", "r²SCAN single point with band energies (10 atoms, 196 k-points, bands at 277 k-points): 48 s on 16 vCPUs (Intel Xeon).", "r²SCAN single point with density of states (10 atoms, 100 k-points, 800-point k-mesh for the density of states): 40 s on 16 vCPUs (Intel Xeon).", "r²SCAN+SOC single point with density of states (10 atoms, 100 k-points, 800-point k-mesh for the density of states): 1.7 min on 16 vCPUs (Intel Xeon).", "Together these used 2.6 vCPU-hours."]}}